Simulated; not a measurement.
{"formula": "Co3PtAl4", "space_group": "P4/mmm", "property": "relaxed structure and formation energy", "method": {"name": "r²SCAN", "program": "dft", "known_error": "On magnetic metals in our tests, it missed measured formation enthalpies by 0.08 eV per atom and volumes by 2% on average. Its competing phases and elements may have used any of our builds. Put on one zero, their energies agreed within 0.13 meV per atom in nine of ten, but about one magnetic run in fifty ended in another state."}, "notes": ["The values with spin–orbit coupling rest on a further run, with no atom moved and the spins started along c. All the others leave it out.", "The hull is built from a list of measured and predicted phases of these elements, in the same method. Most of those were relaxed by a learned potential and then loosely by DFT, which in a few left the potential's cell as it was.", "In our tests the cohesive energies of 22 transition metals missed by 0.4 eV per atom on average, and a compound carries its elements' errors in proportion.", "The states at the Fermi level are averaged over about 0.1 eV.", "A label such as Co1 counts that element's sites, in the structure's order.", "The formation energy is relative to ferromagnetic fcc Co (lower in r²SCAN than its usual form), fcc Pt and fcc Al.", "Our list of phases has no other structure of this formula, so none was compared.", "r²SCAN puts the magnetic metals Cr, Fe and Co too low in energy beside many of their compounds, so one that has been made can seem unstable, most of all where that element is among its competing phases. In our tests, the formation energies of CoSb, Co₂P, Zr₂Co, HfCo₂, FeGe, FeSi and Cr₃Si lay about 0.1 to 0.2 eV per atom above measured ones, but those of Pt's alloys with Cr or Fe (CrPt₃, FePt, FePt₃ and Fe₃Pt) lay about as far below.", "r²SCAN can give a metal moments that are too large, or that the real one lacks, and can choose the wrong order."], "caution": "Some of these results are doubtful; see the notes after them.", "values": {"formation_energy_eV_per_atom": -0.647, "energy_above_hull_meV_per_atom": 33, "cohesive_energy_eV_per_atom": 4.93, "band_gap_eV": 0.0, "states_at_fermi_level_per_eV_per_atom": 0.24, "unenhanced_sommerfeld_coefficient_mJ_per_K2_per_mol_of_atoms": 0.57, "density_g_per_cm3": 8.15, "volume_Å3_per_atom": 12.23, "magnetic_order": "antiferromagnetic", "kind_of_order_is_decided_in_this_method": true, "net_moment_μB_per_formula_unit": 0.0, "formation_energy_with_spin_orbit_eV_per_atom": -0.64, "band_gap_with_spin_orbit_eV": 0.0, "states_at_fermi_level_with_spin_orbit_per_eV_per_atom": 0.24, "dimensions_of_bonding": 3, "is_polar": false, "nearest_neighbours_Å": {"Co–Al": 2.44, "Pt–Al": 2.64}, "neighbours": {"Pt": "8 Al at 2.64 Å, 4 Pt at 2.89 Å and 2 Co at 3.01 Å", "Co1": "8 Al at 2.48 Å and 6 Co (2 at 2.85 and 4 at 2.89 Å)", "Co2": "8 Al (4 at 2.44 and 4 at 2.50 Å), 5 Co (1 at 2.85 and 4 at 2.89 Å) and 1 Pt at 3.01 Å", "Al1": "4 Co at 2.44 Å, 4 Pt at 2.64 Å and 5 Al (1 at 2.79 and 4 at 2.89 Å)", "Al2": "8 Co (4 at 2.48 and 4 at 2.50 Å) and 6 Al (1 at 2.79, 1 at 2.80 and 4 at 2.89 Å)"}, "lowest_mixture_of_other_formulas": [{"formula": "CoAl", "space_group": "Pm-3m", "share_of_atoms": 0.75, "formation_energy_eV_per_atom": -0.537, "structure_is_from": "the Materials Project"}, {"formula": "PtAl", "space_group": "P2_13", "share_of_atoms": 0.25, "formation_energy_eV_per_atom": -1.11, "structure_is_from": "the Materials Project"}], "energy_above_that_mixture_meV_per_atom": 33}, "structure": {"cell": {"a": 2.889, "c": 11.72}, "sites": [["Pt", "1a", 0, 0, 0], ["Co", "1b", 0, 0, 0.5], ["Co", "2g", 0, 0, 0.2572], ["Al", "2h", 0.5, 0.5, 0.1429], ["Al", "2h", 0.5, 0.5, 0.3806]], "relaxed_in": "r²SCAN", "before_relaxation": {"source": "a guess, made by putting other elements into a known structure and scaling its cell", "space_group": "P4/mmm", "cell": {"a": 2.907, "c": 11.696}, "sites": [["Pt", "1a", 0, 0, 0], ["Co", "1b", 0, 0, 0.5], ["Co", "2g", 0, 0, 0.2447], ["Al", "2h", 0.5, 0.5, 0.1166], ["Al", "2h", 0.5, 0.5, 0.3719]]}}, "notes_on_the_results": {"notes": ["DFT reaches this structure both by itself and after a learned potential has taken the relaxation's first steps. No distortion of lower symmetry was looked for, except any that an order of spins or orbitals brings, so the crystal may be unstable against one.", "In its magnetic order, a distortion strains the crystal by up to 2.1%, which is averaged out in the structure that is given.", "Its electrons could fill whole bands, but these overlap the next by at least 1.16 eV."]}, "run_times": {"relaxation_and_ground_state": ["The learned potential PET-OMat, first guess at the structure, which DFT may not use (8 atoms): 7 s on 4 vCPUs (AMD EPYC).", "r²SCAN single point, 34 runs: from 8 s (8 atoms, 324 k-points, light settings) to 99 s (8 atoms, 864 k-points, spin-polarised) on 4 vCPUs (Intel Xeon), summing to 14 min.", "r²SCAN single point, 16 runs (spin-polarised): from 10 s (16 atoms, 200 k-points, light settings) to 70 s (32 atoms, 324 k-points) on 16 vCPUs, summing to 7.4 min.", "r²SCAN relaxation, 16 runs (spin-polarised): from 8 s (8 atoms, 507 k-points, 5 steps) to 3.9 min (32 atoms, 324 k-points, 5 steps) on 16 vCPUs, summing to 9.8 min.", "r²SCAN relaxation (8 atoms, 243 k-points, spin-polarised, 6 steps): 27 s on 4 vCPUs (Intel Xeon).", "r²SCAN single point (16 atoms, 200 k-points, spin-polarised, light settings): 1.7 min on 4 vCPUs (Intel Xeon).", "r²SCAN single point with band energies (16 atoms, 432 k-points, bands at 228 k-points, spin-polarised): 21 s on 16 vCPUs (AMD EPYC).", "r²SCAN single point with density of states (16 atoms, 120 k-points, 960-point k-mesh for the density of states, spin-polarised): 42 s on 16 vCPUs (Intel Xeon).", "r²SCAN+SOC single point with density of states (16 atoms, 120 k-points, 960-point k-mesh for the density of states): 2.1 min on 16 vCPUs (Intel Xeon).", "Together these used 6.5 vCPU-hours."]}}